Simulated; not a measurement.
{"formula": "C22H12N4", "space_group": "P-1", "property": "point defect", "of": {"defect": "Si on N's site", "site": ["N", "2i", 0.3911, 0.5035, 0.8181]}, "method": {"name": "r²SCAN+rVV10 supercell at one k-point, searched from several starting structures in PBEsol, corrected for its size, and set against HSE06's band edges", "program": "VASP 6.6.1, with our DFT code for the band edges and the permittivity, and pydefect 0.10.1 for the correction", "known_error": "Twenty-four acceptors' levels were 0.26 eV from measured ones on average, and mostly too deep; formation energies were 0.5 eV off for Schottky and Frenkel pairs, nearly all in halides, and a like calculation of neutral oxygen vacancies was 0.8 eV off."}, "notes": ["Charges from +1 to −1 were calculated, in a supercell of 114 atoms whose images lie 10.7 Å apart. There, at one mean-value k-point, away from Γ, VASP relaxed eleven defect structures with PBEsol, and then, with r²SCAN+rVV10, the best at each charge that the defect held. A relaxation stops, often at its first step in the second functional, once it is predicted to gain under 4 meV more in the first or 8 meV in the second, and that gain is counted. One that runs out of steps may have up to 50 meV left. The size correction (after Kumagai and Oba) uses a static permittivity of 3.1 to 6.1 by axis. Of two sites it is on the one that is lowest at a charge of −1, by 0.00 eV in PBEsol. Its other charges were started only there, and on another site its levels may differ.", "Only the nearest neighbours are listed, so longer bonds may be left out."], "caution": "Some of these results are doubtful; see the notes after them.", "values": {"stable_charges": null, "transition_levels": null, "formation_energy_with_fermi_level_at_valence_band_top_eV": null, "formation_energy_with_fermi_level_in_mid_gap_eV": null}, "structure": {"cell": {"a": 7.247, "b": 7.76, "c": 8.064, "alpha": 84.72, "beta": 79.99, "gamma": 61.5}, "sites": [["C", "2i", 0.0041, 0.446, 0.4311], ["C", "2i", 0.0379, 0.715, 0.5348], ["C", "2i", 0.0518, 0.5041, 0.2647], ["C", "2i", 0.085, 0.7674, 0.372], ["C", "2i", 0.0907, 0.6618, 0.2362], ["C", "2i", 0.3049, 0.9452, 0.9512], ["C", "2i", 0.386, 0.8386, 0.7994], ["C", "2i", 0.3908, 0.6535, 0.8077], ["C", "2i", 0.4392, 0.1051, 0.6504], ["C", "2i", 0.4461, 0.9171, 0.6507], ["C", "2i", 0.4893, 0.1855, 0.505], ["H", "2i", 0.0312, 0.7954, 0.6406], ["H", "2i", 0.0577, 0.4215, 0.1607], ["H", "2i", 0.1208, 0.8886, 0.3461], ["H", "2i", 0.1281, 0.7045, 0.1084], ["H", "2i", 0.3935, 0.1835, 0.7671], ["H", "2i", 0.4832, 0.3277, 0.5062], ["N", "2i", 0.2327, 0.0353, 0.0741], ["N", "2i", 0.3911, 0.5035, 0.8181]], "relaxed_in": "r²SCAN+rVV10", "starting_structure": "a measured one from the Crystallography Open Database"}, "ground_state": {"method": "r²SCAN+rVV10", "program": "our DFT code", "energy_above_hull_meV_per_atom": 319, "magnetic_order": "none"}, "notes_on_the_results": {"notes": ["The band edges are HSE06's, by our DFT code, 1.1 eV apart. Aligned by the mean electrostatic potential, HSE06's valence-band top lies 0.27 eV below r²SCAN+rVV10's, and its conduction-band bottom 0.24 eV above r²SCAN+rVV10's, whose gap is 0.57 eV with the supercell's settings. Unless it is said below, a deep level stays put while those edges move, so its depth changes by that edge's shift.", "The defect's levels aren't settled, since at a charge of +1 the whole cell rearranged. Started from the same rearrangement, the perfect supercell gains nothing that matters in PBEsol, so the rearrangement is the defect's own, and reaches too far for this cell.", "The study goes on without counting those runs of the defect, so none of the numbers below is settled. As the Fermi level rises through the gap, the defect's charge goes from +1 to 0. (+1/0) lies 0.22 eV above the valence-band top and 0.87 eV below the conduction-band bottom.", "At a charge of 0, with one unpaired electron and 62% of the atoms' spin on four C and two N, it has 1 C at 1.71 Å, where N had 1 C at 1.16 Å, and lies 0.8 Å off the site. At a charge of +1, it has 2 C at 1.72 to 2.08 Å, where N had 1 C at 1.16 Å, and lies 1.0 Å off the site, and one C atom has moved 0.7 Å away from the defect's site.", "Formation energy, not settled: 5.00 eV with the Fermi level in mid-gap (4.78 eV at the valence-band top and 5.00 eV at the conduction-band bottom), with chemical potentials, counted from the elements at 0 K, of −2.52 eV for Si and −0.49 eV for N, in equilibrium with elemental C, solid NH₃ from the Materials Project, solid CH₄ from the Materials Project and solid Si₂N₃H from Alexandria. By these energies the crystal can't form from H₂ and N₂ at 1000 K and 1 bar (−0.71 eV for H and −1.03 eV for N), so, of the growths that its competing phases allow, the one that needs the least of those gases is taken, whether or not it is the best. These energies put the crystal 319 meV per atom above its competing phases of other formulas, so it is taken as level with them, which narrows the chemical potentials' range or fixes them.", "At a charge of +1 and −1 at least one starting structure didn't settle, or rearranged the whole cell, and is left out.", "These further numbers aren't settled. Another state at a charge of +1 isn't counted, since the whole cell rearranged. If it is counted, then by r²SCAN+rVV10's own states, at +1, 0 and −1, (+1/0) lies 0.05 eV below the conduction-band bottom. The formation energy in mid-gap is then 4.50 eV, under the conditions of growth that favour the defect most.", "The remaining notes are on the crystal's structure and ground state.", "In our tests on crystals of molecules, so narrow a gap in r²SCAN+rVV10 was typically 25 to 40% narrower than HSE06's, which may itself be too narrow."]}, "run_times": {"this_property": ["Our DFT code, r²SCAN single point, 2 runs (38 atoms): 5 s (36 k-points) and 9 s (120 k-points) on 16 vCPUs (AMD EPYC).", "Our DFT code, r²SCAN single point with band energies, 3 runs (38 atoms): from 12 s (48 k-points, bands at 4 k-points) to 20 s (64 k-points, bands at 204 k-points) on 16 vCPUs, summing to 45 s.", "Our DFT code, HSE06 single point with band energies (38 atoms, 48 k-points, bands at 2 k-points): 3.0 min on 32 vCPUs (Intel Xeon).", "Our DFT code, r²SCAN DFPT Γ-point phonons, permittivity and Born charges with their ground state (38 atoms, 120 k-points, further k-points of its own for the field's response): 5.1 min on 16 vCPUs (Intel Xeon).", "pydefect, finite-size charge corrections, 11 runs: 2 to 3 s each on 4 vCPUs (AMD EPYC), summing to 27 s.", "Its runs, timed or not, include those on the perfect crystal, and any on an element, but not those behind its hull of competing phases."]}}